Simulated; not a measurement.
{"fragment": "cyclo[C(CH3)(SiCl3)CHCHCHCH]", "formula": "SiC6H7Cl3", "face": "ScSi(010)", "about": "Part of a network of reactions for the thermal atomic layer deposition of ScSi on itself. The slab was cut from the crystal at rev-vdW-DF2's lattice (a = 3.975, b = 9.870, c = 3.658 Å), and is 7.6 Å thick, with its lowest 50% of atoms held and Sc and Si outermost. In rev-vdW-DF2 it had the lowest surface energy of 26 endings of 9 low-index faces that aren't polar, each in its smallest cell, at chemical potentials midway between those of the film's equilibria with its two neighbouring solids. In rev-vdW-DF2's tests of this slab with Cl, CO and an adatom, a finer k-mesh than the energies' moved an energy of adsorption by up to 0.01 eV (0.6%), a wider cell (where the site was the same) by 0.007 eV (0.3%), and more held layers by 0.02 eV (1.1%), where the percentages are of those energies' mean size. Its low work function can bring the program's warning of density in the vacuum, but 7.5 Å more vacuum moved the energies of HN(CH₃)₂, CH₃ and Br by at most 0.001 eV (0.1% of their binding).", "method": "Plane-wave PAW DFT. rev-vdW-DF2 made the structures and vibrations, from starts that learned potentials proposed, and r²SCAN+rVV10, optB88-vdW and RPBE are single points on those structures. optB88-vdW is close kin to rev-vdW-DF2, so their agreement shows little, and RPBE has no dispersion, so it binds large fragments too weakly. A star marks what is adsorbed. Each fragment is alone in its cell on a clean face, where a film that grows is crowded and rough. Energies are electronic, with no zero-point energy unless they say so. The slab is Sc44Si44, with its lowest 44 atoms held, in a cell of 1.60 nm² by 27.5 Å, with a dipole correction. Its k-mesh is 2×2 shifted for structures and 2×2 shifted for energies, which are extrapolated from a Gaussian smearing of 0.2 eV. Each energy had a search for lower electronic states. rev-vdW-DF2's also tested for a magnet, and the other methods have spin only where it found one. Free molecules and solids were relaxed in rev-vdW-DF2 too, in cells and meshes of their own, and each method has one cutoff for them and the slab. Atoms count as bonded within 1.22 times the sum of their covalent radii plus 0.1 Å, and hollows of different stacking aren't told apart. Wavenumbers are with the slab held still, so by the reduced mass the stretch of a bond to one of its atoms is too low, by up to about half where that atom is much the lighter.", "search": "The learned potential PET-MAD relaxed 112 starts, which were made by bringing the free molecule down onto the face, so a form that lies behind a barrier isn't among them. It then tried 96 changes to the lowest. Another learned potential relaxed 144 more starts. DFT relaxed 4 of the proposed structures.", "known_errors": ["Against 9 binding energies of H, O and small molecules on Ru, Rh and Ir, derived from measurements, the mean absolute error was 0.33 eV (29% of the mean size) in rev-vdW-DF2, 0.49 (43%) in r²SCAN+rVV10, 0.33 (29%) in optB88-vdW and 0.29 (25%) in RPBE. In rev-vdW-DF2, all of them were too strong. RPBE's error is mostly that of NH₃ and two alkanes, which it binds too weakly or not at all. In rev-vdW-DF2, 7 differences between them of over 0.2 eV (0.61 on average) were 25% off, and 100% had the right sign. So rev-vdW-DF2 missed our pass mark (0.2 eV and 25%, with differences under 50% off and 85% right in sign). Trends between faces are barely tested. No measured case had a halogen, a precursor or a large ligand, or was on Mo or a compound.", "A random 75 early fragments were searched again, about three times as hard and from another seed. In rev-vdW-DF2 that found a state over 0.1 eV lower (3% of a mean formation energy) in 6 of them, by at most 0.8 eV. The larger ones among them had had about 50 to 65 starts on PET-MAD, where later ones have 112."], "first_starts_that_became_something_else_on_PET-MAD": {"[CH3][C]12[CH][CH][CH][CH]1[Si]2([Cl])([Cl])[Cl]*": 1}, "adsorption_energy_eV": {"reaction": "cyclo[C(CH3)(SiCl3)CHCHCHCH](g) → cyclo[C(CH3)(SiCl3)CHCHCHCH]*", "rev-vdW-DF2": -1.48, "r²SCAN+rVV10": -1.53, "optB88-vdW": -1.62, "RPBE": 0.17, "range": "1.79 eV, 149% of their mean size (0.14 eV without RPBE)", "signs": "differ, but only by RPBE's"}, "formation_energy_eV": {"reaction": "6 CH4(g) + SiH4(g) + 3 HCl(g) → cyclo[C(CH3)(SiCl3)CHCHCHCH]* + 12 H2(g)", "rev-vdW-DF2": 2.55, "r²SCAN+rVV10": 3.24, "optB88-vdW": 2.28, "RPBE": 5.54, "range": "3.26 eV, 96% of their mean size (0.96 eV without RPBE)", "signs": "agree"}, "desorption": {"about": "Whole, by detailed balance with an ideal gas, assuming that every collision sticks with no barrier, on 15 sites a nm². It may react sooner. The adsorbate's atoms vibrate harmonically on a rigid slab, with imaginary modes and those under 50 cm⁻¹ raised to that, which understates the entropy of what is loosely bound.", "°C": [200, 300, 400], "rev-vdW-DF2_zero_point_change_on_adsorbing_eV": -0.07, "free_energy_of_adsorption_at_10_Pa_eV": {"rev-vdW-DF2": [-0.08, 0.21, 0.5], "r²SCAN+rVV10": [-0.13, 0.17, 0.46], "optB88-vdW": [-0.22, 0.07, 0.37]}, "log10_rate_constant_per_s": {"rev-vdW-DF2": [2.8, 5.6, 7.4], "r²SCAN+rVV10": [2.4, 5.2, 7.1], "optB88-vdW": [1.4, 4.3, 6.4], "range": [1.4, 1.3, 1.0]}, "unbound_at_this_structure_or_too_weakly_bound_for_a_rate_in": ["RPBE"]}, "in_rev-vdW-DF2": {"bonded": "Cl to 1 Sc (×2); C to 1 Sc (×3); C to 2 Sc", "bonds_to_the_slab_Å": {"Cl7–Sc(s)": [2.68], "Cl8–Sc(s)": [2.62], "C10–Sc(s)": [2.55], "C12–Sc(s)": [2.46], "C14–Sc(s)": [2.43], "C16–Sc(s)": [2.52, 2.61]}, "own_bonds_Å": {"C1–C5": 1.57, "C5–Si6": 1.9, "Si6–Cl7": 2.13, "Si6–Cl8": 2.13, "Si6–Cl9": 2.08, "C5–C10": 1.54, "C10–C12": 1.42, "C12–C14": 1.4, "C5–C16": 1.56, "C14–C16": 1.5}, "bader_charge_e": -1.33, "bader_charges_e": {"C1": -0.0, "C5": -0.64, "Si6": 2.6, "Cl7": -0.78, "Cl8": -0.78, "Cl9": -0.72, "C10": -0.25, "C12": -0.14, "C14": -0.2, "C16": -0.37}, "work_function_eV": {"clean": 2.94, "with_it": 3.28}, "d_band_centre_of_the_bonded_atoms_when_clean_eV": 1.38, "largest_move_of_a_slab_atom_Å": 0.45, "wavenumbers_cm-1": "37 46 61 83 86 102 116 132 163 195 216 219 256 280 295 313 353 372 463 471 497 510 559 625 682 727 759 809 828 857 906 936 950 1037 1050 1069 1086 1146 1242 1330 1338 1415 1427 1435 2831 2928 3003 3030 3079 3087 3103", "poses_and_their_eV_above_it_on_the_structures_mesh": [["Cl to 1 Sc (×2); C to 1 Sc (×3); C to 2 Sc", 0.0], ["Cl to 1 Sc (×2); C to 1 Sc; C to 2 Sc", 0.06]], "structure_Å": "C1 0.00 0.00 4.69; H2 -0.78 -0.73 4.97; H3 0.80 -0.04 5.44; H4 -0.45 1.00 4.70; C5 0.52 -0.24 3.23; Si6 1.27 -1.99 3.31; Cl7 0.14 -3.67 2.64; Cl8 3.27 -2.20 2.63; Cl9 1.58 -2.60 5.27; C10 1.60 0.79 2.85; H11 2.61 0.75 3.26; C12 0.88 2.00 2.67; H13 1.30 3.00 2.73; C14 -0.43 1.70 2.30; H15 -1.26 2.40 2.24; C16 -0.59 0.21 2.23; H17 -1.61 -0.14 2.52; Sc(s) 0.46 -4.20 0.03; Sc(s) 3.43 -2.07 0.02; Sc(s) 0.93 1.04 0.40; Sc(s) -1.74 -0.90 0.17"}, "doubts": ["Some of these results are doubtful; see the notes after them."], "notes_on_the_results": {"doubts": ["In DFT 2 of its 4 starts didn't stay whole, and the lowest of those became cyclo[C(CH3)CH(SiCl2)CHCHCH]* + Cl*, so this minimum may be a high and short-lived one, whose energy is no guide to how strongly the face binds it."]}, "run_times": ["a search for a fragment's poses with the learned potential PET-MAD (105 atoms): 1,480 s on 16 vCPUs (Intel Xeon).", "relaxations with a learned potential, and not DFT (105 atoms): 30 s on one shared H100.", "rev-vdW-DF2 relaxation of a slab, 5 runs (88 to 105 atoms): 95 to 1,297 s each on 16 vCPUs (Intel Xeon).", "rev-vdW-DF2 single point on a slab, with a search for lower electronic states, 4 runs (88 to 105 atoms): 34 to 473 s each on 16 vCPUs (AMD EPYC, Intel Xeon).", "r²SCAN+rVV10 single point on a slab, with a search for lower electronic states, 2 runs (88 to 105 atoms): 173 to 396 s each on 16 vCPUs (Intel Xeon).", "optB88-vdW single point on a slab, with a search for lower electronic states, 2 runs (88 to 105 atoms): 49 to 54 s each on 16 vCPUs (AMD EPYC).", "RPBE single point on a slab, with a search for lower electronic states, 2 runs (88 to 105 atoms): 42 to 48 s each on 16 vCPUs (AMD EPYC, Intel Xeon).", "rev-vdW-DF2 force constants of an adsorbate by finite differences in the DFT code, 3 runs (105 atoms): 1,011 to 1,252 s each on 16 vCPUs (AMD EPYC, Intel Xeon)."]}